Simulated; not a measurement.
{"material": "amorphous SiO₂/largely crystalline HfO₂ with an oxide layer of 50% Ba and 50% Nd", "family": "dipole layers between amorphous silica and largely crystalline hafnia", "design": {"dopant": "Ba", "codopant": "Nd", "share": 50}, "added_cations_1e14_per_cm2": {"Ba": 3.63, "Nd": 3.63}, "method": "Learned potentials made this structure. NEP89 quenched the two films, and PET-MAD relaxed them, and then, with every mass set to 25 u, melted the middle of the stack at 5000 K, held it at 3200 K for 4.5 ps, cooled it to 1400 K in 9 ps and then to 100 K, and relaxed it. r²SCAN in our DFT code at 500 eV (PAW, Γ point, dipole correction) then relaxed it for up to 12 steps, towards 0.12 eV/Å. Atoms tagged 0 stayed where the potentials put them, and those tagged 2 moved as one body. The undoped stacks' and crystalline oxides' values were calculated beforehand in our DFT code, with the same PAW files. A threshold shift is the vacuum step of a blank, which is the same stack with a layer of HfO₂, less this stack's. The learned potential is poor for open 4f shells, so it melted La in place of Nd, and only the DFT relaxation tells the two apart. There Nd is trivalent, with its 4f electrons held in the core, so their levels are left out of the gap.", "check_against_measurements": "This method missed its check: for six elements, differences between mean shifts were 0.32 V off, where 0.25 was allowed and predicting no change gives 0.44. That supports a large change's direction, and not its size. The other quantities are unchecked. No measured shift was compared for Ba. No measured shift was compared for Nd.", "limits": "There is no silicon channel, gate metal or fixed charge, and the layer was put at the interface by hand. The potentials have no explicit long-range electrostatics. PET-MAD's energies favour large dipoles more than r²SCAN's do, so it probably exaggerates differences between layers. The slab's free faces can set its gap. The melt's height is fixed by an assumed volume for each oxide, which the added thickness mostly repeats.", "note": "This is one small glass. Its step scatters from glass to glass by 0.6 to 1.2 V, depending on the layer, so only the mean of many is a prediction. A state's shares are as our DFT code divides it among the atoms, and another division would give other shares.", "caution": "Some of these results are doubtful; see the notes after them.", "zero_of_the_shifts": "The blank only adds HfO₂ to HfO₂, which should shift nothing, yet its vacuum step lies 0.26 ± 0.05 V from that of the stack with no layer, for an unknown cause. So the zero of these shifts is unsure by about that much, and those from the blank were mostly more negative than the measured ones.", "threshold_shift_of_all_cells_V": {"mean": -1.04, "standard_error": 0.076, "cells": 128, "mean_from_the_stack_with_no_layer": -0.775}, "r2SCAN": {"vacuum_step_hafnia_less_silica_eV": -0.934, "slab_gap_eV": 4.255, "highest_filled_state_shares": {"O": 0.92, "Si": 0.0, "Hf": 0.04, "Nd": 0.01, "Ba": 0.03}, "lowest_empty_state_shares": {"O": 0.48, "Si": 0.02, "Hf": 0.29, "Nd": 0.14, "Ba": 0.06}, "threshold_shift_V": -0.332, "largest_force_left_eV_per_angstrom": 0.057, "dopants": {"Ba": {"effective_coordination_number": 6.58, "oxygen_bond_angstrom": 2.777, "share_of_its_oxygens_on_Si": 0.56, "share_of_its_oxygens_on_Hf": 0.56}, "Nd": {"effective_coordination_number": 5.99, "oxygen_bond_angstrom": 2.407, "share_of_its_oxygens_on_Si": 0.35, "share_of_its_oxygens_on_Hf": 0.74}}, "Si_O_Si_bridges": 41, "oxygens_on_one_Si": 14, "O_O_bonds": 0}, "structure_from_the_learned_potentials": {"cell_angstrom": [10.5, 10.5, 30.0], "elements": "O O Si O O O O O O Si Si O Si Si Si O O O Si O O O Si O O O Si Si O O Si O O O Si O Si O O Si O O O O O Si O Si O Si Si O O Si Si Si O O O O O Si O O O O Si Si O O O O Hf O O Hf Hf O O Hf O O O Hf O O O O O O O O O Hf O O O Hf Hf O O Hf O Hf O O Hf O Hf O Hf O O O Hf O Hf Hf O O O O O Hf Hf O Hf Hf Hf Hf O O O O O O Hf O O O O Hf O O O Nd O Ba Nd Ba O Ba O O Ba O O Nd O Nd O O", "tags": "011110111000001011111011111000010110111000100010011000110110111011010101211221211111222112112222112221111222212121111222221121121111112211222222111111111111111111", "positions_angstrom": [[4.499, 5.243, 8.308], [1.328, 2.362, 10.35], [6.89, 5.68, 11.58], [10.106, 5.997, 12.852], [4.324, 7.548, 12.688], [5.368, 9.921, 8.138], [6.003, 4.836, 12.641], [10.155, 9.934, 14.071], [9.737, 8.45, 11.868], [0.792, 3.009, 8.959], [7.914, 2.068, 6.685], [8.447, 5.785, 8.818], [2.76, 0.124, 5.944], [0.438, 2.083, 6.174], [0.112, 7.08, 11.773], [2.792, 8.955, 5.531], [10.429, 6.236, 10.397], [2.284, 1.35, 16.185], [9.315, 5.095, 10.005], [0.027, 4.862, 15.125], [1.701, 7.465, 12.034], [0.823, 3.657, 5.79], [2.892, 0.014, 16.876], [5.759, 0.91, 10.138], [9.474, 7.268, 15.019], [6.687, 2.4, 12.13], [0.516, 1.891, 11.729], [3.788, 9.513, 8.332], [1.086, 4.467, 8.24], [6.609, 2.054, 5.68], [2.963, 7.455, 6.362], [7.1, 7.105, 12.271], [4.731, 3.863, 6.054], [4.712, 3.68, 10.725], [4.614, 5.138, 9.938], [4.02, 1.155, 5.526], [3.097, 6.55, 12.182], [4.425, 2.985, 13.492], [5.895, 9.202, 11.441], [8.201, 5.135, 7.361], [9.337, 1.757, 5.931], [6.716, 5.608, 6.792], [1.4, 2.132, 13.032], [8.079, 3.522, 7.389], [2.84, 0.066, 7.564], [6.01, 0.874, 8.554], [6.004, 5.909, 10.247], [5.057, 2.26, 6.212], [9.622, 5.495, 6.591], [8.143, 1.924, 12.672], [5.339, 3.384, 12.246], [3.342, 8.028, 7.839], [1.396, 0.926, 5.484], [5.08, 5.308, 6.779], [4.812, 10.328, 10.96], [9.497, 5.806, 14.324], [7.493, 1.018, 7.875], [9.507, 2.517, 12.02], [2.882, 5.534, 13.394], [1.676, 6.366, 6.378], [3.408, 5.94, 10.704], [5.891, 8.126, 12.632], [9.843, 3.619, 9.596], [4.261, 6.503, 5.981], [3.666, 9.673, 9.956], [8.259, 4.926, 11.23], [0.707, 5.04, 6.728], [9.67, 9.939, 12.552], [0.707, 1.94, 7.756], [0.27, 0.267, 11.618], [5.08, 1.998, 7.825], [4.121, 0.386, 12.268], [9.148, 4.727, 22.977], [2.352, 5.06, 16.507], [9.179, 8.512, 17.218], [3.897, 2.14, 24.082], [7.397, 2.141, 24.084], [8.249, 0.285, 12.462], [5.646, 6.089, 24.457], [2.083, 8.944, 19.209], [2.199, 10.213, 20.847], [7.179, 2.566, 19.214], [8.982, 7.464, 20.354], [9.312, 8.998, 19.132], [0.393, 8.863, 22.701], [9.149, 3.284, 24.506], [3.896, 8.862, 22.698], [5.677, 4.924, 20.792], [6.459, 7.62, 16.825], [3.9, 6.141, 22.499], [0.151, 5.135, 18.672], [9.169, 2.269, 20.659], [7.391, 8.861, 22.699], [9.141, 9.975, 22.984], [7.394, 6.142, 22.499], [9.142, 0.841, 24.457], [5.918, 3.895, 16.639], [0.461, 6.254, 20.391], [5.644, 9.979, 22.987], [7.401, 3.612, 22.691], [2.146, 3.282, 24.5], [7.798, 8.439, 15.664], [5.598, 0.168, 20.683], [5.765, 3.984, 18.75], [0.223, 2.434, 18.698], [0.397, 6.143, 22.497], [5.649, 4.729, 22.976], [5.645, 0.844, 24.463], [0.393, 7.386, 24.087], [9.185, 10.235, 20.904], [3.895, 7.387, 24.087], [7.975, 5.268, 14.561], [9.14, 8.53, 24.511], [4.192, 5.282, 18.645], [9.109, 3.666, 19.107], [2.134, 5.038, 20.686], [7.352, 6.27, 20.432], [0.395, 2.139, 24.081], [2.144, 6.087, 24.453], [3.899, 3.611, 22.689], [2.145, 0.84, 24.454], [0.392, 0.892, 22.498], [5.819, 7.513, 20.156], [7.526, 0.98, 20.402], [7.391, 7.386, 24.088], [0.531, 7.681, 18.879], [7.634, 3.68, 15.66], [2.144, 9.974, 22.982], [3.737, 1.126, 20.388], [3.975, 6.493, 20.257], [3.699, 7.885, 18.667], [4.401, 2.569, 19.176], [2.106, 2.265, 20.546], [0.376, 10.279, 18.943], [3.902, 0.892, 22.5], [2.144, 8.53, 24.51], [0.39, 1.224, 20.386], [7.514, 5.154, 18.776], [7.392, 0.892, 22.5], [0.397, 3.612, 22.687], [5.642, 8.533, 24.516], [2.148, 4.726, 22.976], [9.145, 6.089, 24.455], [5.647, 3.286, 24.502], [7.471, 10.285, 16.01], [5.611, 9.231, 18.205], [7.672, 10.186, 18.873], [4.612, 6.194, 15.821], [0.586, 6.689, 16.746], [9.931, 0.759, 16.444], [9.2, 4.952, 20.851], [2.229, 9.994, 13.583], [2.202, 7.524, 20.691], [8.037, 2.25, 14.292], [5.667, 0.708, 14.434], [8.838, 3.278, 17.055], [3.309, 0.15, 18.53], [2.224, 3.732, 18.57], [6.268, 8.602, 14.118], [2.21, 3.674, 14.538], [4.268, 10.014, 16.199], [1.848, 9.24, 16.922]]}, "structure_after_r2SCAN": {"cell_angstrom": [10.5, 10.5, 30.0], "elements": "O O Si O O O O O O Si Si O Si Si Si O O O Si O O O Si O O O Si Si O O Si O O O Si O Si O O Si O O O O O Si O Si O Si Si O O Si Si Si O O O O O Si O O O O Si Si O O O O Hf O O Hf Hf O O Hf O O O Hf O O O O O O O O O Hf O O O Hf Hf O O Hf O Hf O O Hf O Hf O Hf O O O Hf O Hf Hf O O O O O Hf Hf O Hf Hf Hf Hf O O O O O O Hf O O O O Hf O O O Nd O Ba Nd Ba O Ba O O Ba O O Nd O Nd O O", "tags": "011110111000001011111011111000010110111000100010011000110110111011010101211221211111222112112222112221111222212121111222221121121111112211222222111111111111111111", "positions_angstrom": [[4.499, 5.243, 8.308], [1.418, 2.377, 10.318], [7.044, 5.699, 11.526], [10.471, 5.949, 12.676], [4.555, 7.612, 12.701], [5.368, 9.921, 8.138], [6.151, 4.849, 12.577], [9.989, 9.76, 13.994], [9.921, 8.42, 11.698], [0.792, 3.009, 8.959], [7.914, 2.068, 6.685], [8.447, 5.785, 8.818], [2.76, 0.124, 5.944], [0.438, 2.083, 6.174], [0.35, 7.082, 11.604], [2.792, 8.955, 5.531], [10.576, 6.251, 10.231], [2.895, 1.109, 15.779], [9.411, 5.122, 9.951], [0.411, 4.714, 14.943], [1.92, 7.529, 11.906], [0.823, 3.657, 5.79], [3.479, -0.163, 16.598], [5.766, 0.931, 10.132], [9.99, 7.147, 14.922], [6.881, 2.437, 12.014], [0.692, 1.884, 11.729], [3.788, 9.513, 8.332], [1.086, 4.467, 8.24], [6.609, 2.054, 5.68], [2.963, 7.455, 6.362], [7.278, 7.121, 12.188], [4.731, 3.863, 6.054], [4.871, 3.677, 10.638], [4.751, 5.156, 9.914], [4.02, 1.155, 5.526], [3.313, 6.629, 12.179], [4.585, 2.961, 13.336], [6.026, 9.124, 11.206], [8.201, 5.135, 7.361], [9.337, 1.757, 5.931], [6.716, 5.608, 6.792], [1.566, 2.112, 13.037], [8.079, 3.522, 7.389], [2.84, 0.066, 7.564], [6.01, 0.874, 8.554], [6.16, 5.896, 10.182], [5.057, 2.26, 6.212], [9.622, 5.495, 6.591], [8.326, 1.91, 12.52], [5.529, 3.398, 12.134], [3.342, 8.028, 7.839], [1.396, 0.926, 5.484], [5.08, 5.308, 6.779], [4.902, 10.268, 10.92], [9.927, 5.728, 14.165], [7.493, 1.018, 7.875], [9.696, 2.524, 11.928], [3.066, 5.649, 13.406], [1.676, 6.366, 6.378], [3.599, 5.967, 10.725], [6.125, 8.207, 12.527], [9.856, 3.608, 9.565], [4.261, 6.503, 5.981], [3.679, 9.686, 9.958], [8.43, 4.961, 11.228], [0.707, 5.04, 6.728], [9.752, 9.885, 12.41], [0.707, 1.94, 7.756], [0.458, 0.247, 11.664], [5.08, 1.998, 7.825], [4.329, 0.241, 12.316], [9.818, 4.743, 22.712], [2.833, 4.99, 16.356], [9.809, 8.695, 16.912], [4.566, 2.156, 23.818], [8.066, 2.157, 23.82], [8.391, 0.292, 12.198], [6.315, 6.105, 24.193], [2.734, 8.897, 18.939], [2.868, 10.191, 20.571], [7.77, 2.593, 19.066], [9.641, 7.462, 20.076], [9.968, 9.014, 18.855], [1.062, 8.88, 22.436], [9.819, 3.301, 24.242], [4.566, 8.879, 22.433], [6.328, 4.953, 20.534], [7.138, 7.632, 16.551], [4.57, 6.157, 22.234], [0.75, 5.13, 18.427], [9.835, 2.258, 20.391], [8.06, 8.878, 22.435], [9.811, 9.992, 22.719], [8.064, 6.159, 22.234], [9.812, 0.857, 24.192], [6.449, 3.881, 16.445], [1.085, 6.26, 20.135], [6.314, 9.995, 22.722], [8.071, 3.629, 22.426], [2.815, 3.298, 24.236], [8.383, 8.613, 15.378], [6.246, 0.174, 20.411], [6.377, 3.983, 18.53], [0.89, 2.444, 18.433], [1.067, 6.16, 22.233], [6.319, 4.745, 22.711], [6.315, 0.86, 24.199], [1.063, 7.402, 23.822], [9.874, 10.232, 20.644], [4.565, 7.403, 23.822], [8.393, 5.219, 14.317], [9.81, 8.547, 24.247], [4.803, 5.296, 18.421], [9.74, 3.648, 18.865], [2.749, 5.025, 20.444], [8.02, 6.275, 20.164], [1.065, 2.156, 23.816], [2.814, 6.103, 24.189], [4.569, 3.627, 22.424], [2.814, 0.856, 24.189], [1.062, 0.908, 22.233], [6.515, 7.535, 19.867], [8.175, 0.975, 20.159], [8.061, 7.403, 23.823], [1.162, 7.659, 18.609], [8.136, 3.664, 15.48], [2.814, 9.99, 22.717], [4.384, 1.093, 20.094], [4.676, 6.541, 19.998], [4.399, 7.908, 18.417], [4.99, 2.57, 18.883], [2.769, 2.242, 20.309], [1.037, 10.274, 18.663], [4.572, 0.908, 22.235], [2.814, 8.546, 24.245], [1.056, 1.214, 20.114], [8.154, 5.148, 18.51], [8.062, 0.909, 22.236], [1.067, 3.628, 22.422], [6.312, 8.55, 24.251], [2.818, 4.742, 22.711], [9.815, 6.105, 24.191], [6.317, 3.303, 24.237], [7.769, 10.322, 16.017], [6.322, 9.28, 17.871], [8.336, 10.204, 18.648], [5.071, 6.37, 15.784], [1.095, 6.569, 16.548], [10.426, 0.821, 16.293], [9.845, 4.952, 20.598], [2.358, 9.943, 13.502], [2.856, 7.508, 20.422], [8.299, 2.176, 14.147], [5.91, 0.803, 14.39], [9.346, 3.179, 16.866], [3.901, 0.13, 18.218], [2.863, 3.783, 18.459], [6.688, 8.796, 13.907], [2.588, 3.678, 14.406], [4.849, 9.738, 16.007], [2.431, 9.071, 16.658]]}, "notes_on_the_results": {"known_limit": "Where our DFT code holds a lanthanide's 4f shell in the core, it uses pslibrary's PAW files with an added f projector. That projector was set by agreement with VASP, so a repeat in VASP isn't wholly independent. "}, "run_times": ["melt and quench of 2 cells with the learned potential PET-MAD, 64 runs (162 atoms): 2,136 to 4,537 s each on 4 vCPUs (AMD EPYC, Intel Xeon).", "r²SCAN relaxation in our DFT code, 128 runs (162 atoms): 134 to 1,223 s each on 16 vCPUs (AMD EPYC, Intel Xeon).", "HSE06 single point in our DFT code, 4 runs (162 atoms): 414 to 756 s each on 16 vCPUs (AMD EPYC, Intel Xeon)."]}